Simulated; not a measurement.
{"formula": "Ba3Sn13", "space_group": "Amm2", "property": "Mössbauer parameters", "of": {"nucleus": "119Sn"}, "method": {"name": "r²SCAN", "program": "dft", "known_error": "In our tests its isomer shifts missed 27 measured ones by 0.12 mm/s on average, and its splittings were typically a quarter off, and too large for tin(II)."}, "notes": ["The parameters are for atoms at rest. Velocities are for the γ ray of 23.87 keV. The splitting has the sign of eQVzz, for the excited level's tabulated quadrupole moment Q of −132 mb (Stone, IAEA, INDC(NDS)-0833, 2021). A site's number counts its element's sites in the structure's order.", "The isomer shift is against CaSnO₃ or SnO₂, from the density at the nucleus by a straight line that is fitted to the measured shifts of 27 sites. How well it ranks similar crystals hasn't been tested.", "Spin–orbit coupling is left out, which can move the gradients at and beside Sn. In our tests it moved some heavy elements' by next to nothing, and Bi's in Bi₂Se₃ by over half.", "The remaining notes are on the crystal's structure and ground state.", "r²SCAN puts grey tin, the reference for Sn, about 0.1 eV per atom too far below white tin, the metal (against the real difference in Mehl et al., arXiv:2010.07168). So a metal's formation energy can be about 0.1 eV too high for each Sn atom, as our fit to measured intermetallics also finds, with a wide scatter. That changes its energy above the hull only where elemental Sn is a competing phase."], "values": {"sites": {"Sn1": {"isomer_shift_mm_per_s": 2.45, "quadrupole_splitting_mm_per_s": -0.76, "Vzz_1e21_V_per_m2": 9.09, "asymmetry": 0.12, "Vzz_axis": "along a"}, "Sn2": {"isomer_shift_mm_per_s": 3.12, "quadrupole_splitting_mm_per_s": 0.96, "Vzz_1e21_V_per_m2": -11.4, "asymmetry": 0.32, "Vzz_axis": "along c"}, "Sn3": {"isomer_shift_mm_per_s": 2.65, "quadrupole_splitting_mm_per_s": 0.59, "Vzz_1e21_V_per_m2": -6.9, "asymmetry": 0.49, "Vzz_axis": "along c"}, "Sn4": {"isomer_shift_mm_per_s": 2.58, "quadrupole_splitting_mm_per_s": -0.76, "Vzz_1e21_V_per_m2": 9.1, "asymmetry": 0.08, "Vzz_axis": "at 74° to its shortest bond (to Sn)"}, "Sn5": {"isomer_shift_mm_per_s": 2.47, "quadrupole_splitting_mm_per_s": -0.86, "Vzz_1e21_V_per_m2": 10.1, "asymmetry": 0.33, "Vzz_axis": "along a"}, "Sn6": {"isomer_shift_mm_per_s": 2.56, "quadrupole_splitting_mm_per_s": 0.46, "Vzz_1e21_V_per_m2": -5.37, "asymmetry": 0.42, "Vzz_axis": "towards a neighbouring Sn"}, "Sn7": {"isomer_shift_mm_per_s": 2.61, "quadrupole_splitting_mm_per_s": -0.74, "Vzz_1e21_V_per_m2": 8.55, "asymmetry": 0.51, "Vzz_axis": "at 78° to its shortest bond (to Sn)"}}, "mean_isomer_shift_mm_per_s": 2.61}, "structure": {"cell": {"a": 10.964, "b": 7.331, "c": 12.687}, "sites": [["Ba", "2a", 0, 0, 0], ["Ba", "4c", 0.2503, 0, 0.338], ["Sn", "2a", 0, 0, 0.5294], ["Sn", "2b", 0.5, 0, 0.0827], ["Sn", "2b", 0.5, 0, 0.5393], ["Sn", "4c", 0.2512, 0, 0.8095], ["Sn", "4d", 0, 0.2078, 0.7351], ["Sn", "4e", 0.5, 0.2056, 0.7581], ["Sn", "8f", 0.2552, 0.215, 0.5988]], "relaxed_in": "r²SCAN", "starting_structure": "a calculated one from the Alexandria database"}, "ground_state": {"method": "r²SCAN", "program": "dft", "energy_above_hull_meV_per_atom": 108, "magnetic_order": "none"}, "notes_on_the_results": {"notes": ["By Löwdin's projections, Sn2's valence shell holds 1.77 s and 2.13 p electrons, of which the p orbital along the axis of Vzz holds 0.82 electrons, and the two across it 0.66 each on average; Sn4's valence shell holds 1.56 s and 2.45 p electrons, of which the p orbital along the axis of Vzz holds 0.74 electrons, and the two across it 0.85 each on average; Sn5's valence shell holds 1.52 s and 2.51 p electrons, of which the p orbital along the axis of Vzz holds 0.77 electrons, and the two across it 0.87 each on average. These counts move charge from anions to cations, so they compare only between sites with like neighbours, and to about 0.03 electron. In our tests an imbalance of under 0.2 electron followed the gradient poorly. In a few test crystals an s electron was worth about +3.6 mm/s of shift, and a p electron −0.4."]}, "run_times": {"this_property": ["r²SCAN single point with electric field gradients, 2 runs (16 atoms): 33 s (180 k-points) and 60 s (360 k-points) on 16 vCPUs (Intel Xeon).", "r²SCAN single point (16 atoms, 180 k-points): 35 s on 16 vCPUs (Intel Xeon).", "Together these used 34 vCPU-minutes."]}}